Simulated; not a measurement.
{"formula": "Tl2PtCl6", "space_group": "Fm-3m", "property": "Seebeck coefficient against doping and temperature", "of": {"carriers": "holes"}, "method": {"name": "Boltzmann equation at a constant relaxation time, on HSE06's bands with spin–orbit coupling", "program": "The DFT code and BoltzTraP2 26.3.1", "known_error": "In our only tests with gaps over 1 eV in r²SCAN, on three oxides and TiCoSb, whose gaps reach 2.2 eV, it fell short of all 14 measured coefficients, typically by a third. Our tests had bands that were fitted to HSE06's levels at fewer k-points."}, "notes": ["Each mass is that of one parabolic band with as many holes and the same conductivity or Seebeck coefficient.", "While one sign of carrier conducts, the coefficient depends on how the relaxation time changes with energy, and not on its length. The second set of values has scattering in proportion to the density of states, which in doped crystals missed measurements by more, nearly always falling short, and sometimes had the wrong sign.", "Doping only moves the Fermi level in the static crystal's bands, which is crude at 10²¹ per cm³. Phonon drag and polarons are left out, and whether the crystal can be so doped or so heated isn't calculated.", "The remaining notes are on the crystal's structure and ground state.", "In our tests on compounds of Rh, Ir, Pd, Pt or Au with oxygen or a halogen, the gap in r²SCAN+rVV10 was typically 30 to 50% narrower than HSE06's, which may itself be too wide."], "caution": "Some of these results are doubtful; see the notes after them.", "values": {"net_doping_per_cm3": [1e+18, 1e+19, 1e+20, 1e+21], "seebeck_coefficient_microvolt_per_K": {"300 K": [745, 547, 349, 155], "600 K": [802, 604, 405, 207], "900 K": [829, 631, 432, 233]}, "seebeck_coefficient_with_scattering_by_density_of_states_microvolt_per_K": {"300 K": [731, 533, 338, 164], "600 K": [810, 611, 413, 217], "900 K": [842, 644, 446, 247]}, "conductivity_over_relaxation_time_1e18_per_ohm_m_s": {"300 K": [0.014, 0.14, 1.4, 13], "600 K": [0.013, 0.13, 1.3, 13], "900 K": [0.013, 0.13, 1.2, 12]}, "fermi_level_below_the_valence_band_top_eV": {"300 K": [-0.16, -0.1, -0.04, 0.03], "600 K": [-0.37, -0.25, -0.13, 0.0], "900 K": [-0.59, -0.41, -0.23, -0.04]}, "conductivity_mass_in_electron_masses": {"300 K": [2.1, 2.1, 2.1, 2.1], "600 K": [2.2, 2.2, 2.2, 2.2], "900 K": [2.3, 2.3, 2.3, 2.3]}, "seebeck_mass_in_electron_masses": {"300 K": [7.0, 7.0, 7.0, 6.4], "600 K": [5.5, 5.5, 5.4, 5.1], "900 K": [4.5, 4.5, 4.5, 4.2]}, "highest_power_factor_over_relaxation_time_1e10_W_per_m_K2_s": {"300 K": 32, "600 K": 55, "900 K": 67}, "doping_at_that_power_factor_per_cm3": {"300 K": 8e+20, "600 K": 1e+21, "900 K": 1e+21}, "seebeck_coefficient_at_that_power_factor_microvolt_per_K": {"300 K": 171, "600 K": 207, "900 K": 233}, "gap_of_these_bands_eV": 2.55}, "structure": {"cell": {"a": 9.694}, "sites": [["Tl", "8c", 0.25, 0.25, 0.25], ["Pt", "4a", 0, 0, 0], ["Cl", "24e", 0.2399, 0, 0]], "relaxed_in": "r²SCAN+rVV10", "starting_structure": "a measured one from the Crystallography Open Database"}, "ground_state": {"method": "r²SCAN+rVV10", "program": "dft", "energy_above_hull_meV_per_atom": 0, "magnetic_order": "none"}, "notes_on_the_results": {"notes": ["HSE06's levels were calculated at every k-point. A rough fit to them, from r²SCAN's bands, served only to choose the first of those k-points.", "The bands have a gap of 2.55 eV, against a gap of 1.63 eV in r²SCAN with spin–orbit coupling.", "Within 0.3 eV of their top, the valence bands have maxima at W (6 valleys) and at W (6 valleys, 0.15 eV lower). Valleys with a barrier of under 15 meV between them count as one. Where two bands cross, the interpolation can make the crossing look like a valley.", "The sums count the calculated bands' states within 1.2 eV of the band edges, with BoltzTraP2's limit on the Fermi function's argument (fd._FD_XMAX) set to 60. For the second set, our script finds the mean squared velocity at each energy in bins of 0.005 meV, on up to eight randomly shifted k-meshes.", "BoltzTraP2 interpolated the bands from 94 k-points that symmetry leaves distinct, and misses further points near the edges by about 1 meV. As a check, the sums were repeated with those further points in the interpolation, with other random shifts. That changes the given tables of Seebeck coefficients and conductivities by 1% or less, with a coefficient's size taken as at least 86 μV/K and at most 500.", "The highest power factor is sought among the dopings of 10¹⁷ to 10²¹ per cm³ that give the coefficient the carriers' own sign, and leave the Fermi level within 0.5 eV of the gap. At 600 and 900 K it is still rising at one of those limits."]}, "run_times": {"this_property": ["r²SCAN single point, 2 runs (9 atoms): 5 s (4×4×4 k-mesh) and 5 s (6×6×6 k-mesh) on 4 vCPUs (AMD EPYC).", "r²SCAN single point with band energies, 2 runs (9 atoms, 4×4×4 k-mesh): 6 s (bands at 21 k-points) and 6 s (bands at 19 k-points) on 4 vCPUs (AMD EPYC).", "r²SCAN+SOC single point with band energies, 3 runs (9 atoms, 4×4×4 k-mesh): from 7 s (bands at 16 k-points) to 16 s (bands at 62 k-points) on 16 vCPUs (AMD EPYC), summing to 35 s.", "r²SCAN+SOC single point with band energies, 2 runs (9 atoms, 4×4×4 k-mesh, bands at 3 k-points): 11 to 12 s each on 4 vCPUs (AMD EPYC).", "Gaussian-process model of a hybrid's correction to the bands, 4 runs: 1 to 2 s each on 4 vCPUs (AMD EPYC), summing to 6 s.", "HSE06+SOC single point with band energies, 3 runs (9 atoms, 16 k-points, light settings): from 70 s (bands at 20 k-points) to 85 s (bands at 28 k-points) on 16 vCPUs (AMD EPYC), summing to 3.9 min.", "HSE06+SOC single point with band energies, 2 runs (9 atoms, 16 k-points, light settings): 1.8 min (bands at 9 k-points) and 17 min (bands at 123 k-points) on 16 vCPUs (Intel Xeon).", "BoltzTraP2, band interpolation and Boltzmann transport, 2 runs (9 atoms, 9 bands): 16 s (118 irreducible k-points) and 17 s (94 irreducible k-points) on 4 vCPUs (AMD EPYC).", "BoltzTraP2, band interpolation and search for valleys (9 atoms, 9 bands, 94 irreducible k-points): 3 s on 4 vCPUs (AMD EPYC).", "Together these used 6.4 vCPU-hours."]}}